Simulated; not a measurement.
{"formula": "La2Ir4GaSn3", "space_group": "P-4m2", "property": "plasma frequency and Fermi velocity", "method": {"name": "r²SCAN", "program": "The DFT code and BoltzTraP2 26.3.1", "known_error": "In our tests on 28 metals, its plasma frequencies missed the measured ones by 13% in the median and were mostly too high, most of all in the magnets Fe and FeSn, at 1.7 and 2.6 times the measured."}, "notes": ["BoltzTraP2 interpolated the bands from 252 irreducible k-points. The sums over the Fermi surface are at 300 K, without spin–orbit coupling. The plasma frequency is Drude's, unscreened. All electrons are taken to have one mean free path λ, which isn't calculated. Correlations that make electrons heavier are left out."], "structure": {"cell": {"a": 4.427, "c": 10.842}, "sites": [["La", "2g", 0, 0.5, 0.2551], ["Ir", "1a", 0, 0, 0], ["Ir", "1b", 0.5, 0.5, 0], ["Ir", "2g", 0, 0.5, 0.6279], ["Ga", "1c", 0.5, 0.5, 0.5], ["Sn", "1d", 0, 0, 0.5], ["Sn", "2g", 0, 0.5, 0.8682]], "relaxed_in": "r²SCAN", "starting_structure": "a calculated one from the Alexandria database"}, "values": {"plasma_frequency_eV": 3.52, "rms_fermi_velocity_1e5_m_per_s": 3.91, "resistivity_times_mean_free_path_1e-16_ohm_m2": 17.0, "lowest_plasma_frequency_eV": 2.49, "highest_plasma_frequency_eV": 3.94, "resistivity_times_mean_free_path_along_best_axis_1e-16_ohm_m2": 14.0, "resistivity_times_mean_free_path_along_worst_axis_1e-16_ohm_m2": 29.1}, "ground_state": {"method": "r²SCAN", "program": "dft", "energy_above_hull_meV_per_atom": 32, "magnetic_order": "none"}, "notes_on_the_results": {"notes": ["The plasma frequency is 3.94 eV in the ab plane and 2.49 along c, with a root mean square of 3.52. On their own k-mesh, these sums have 0.66 states per eV and atom at the Fermi level.", "The resistivity times λ is 14.0 × 10⁻¹⁶ Ω m² in the ab plane and 29.1 along c, with a harmonic mean of 17.0."]}, "run_times": {"this_property": ["r²SCAN single point with band energies (10 atoms, 200 k-points, bands at 50 k-points): 32 s on 4 vCPUs (AMD EPYC).", "r²SCAN single point with band energies, 4 runs (10 atoms, 200 k-points): from 12 s (bands at 105 k-points) to 50 s (bands at 320 k-points) on 16 vCPUs (AMD EPYC), summing to 2.1 min.", "BoltzTraP2, band interpolation and Boltzmann transport, 3 runs (10 atoms, 7 bands): from 3 s (50 irreducible k-points) to 3 s (252 irreducible k-points) on 4 vCPUs (AMD EPYC), summing to 9 s.", "Together these used 37 vCPU-minutes."]}}